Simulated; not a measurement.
{"formula": "Sr7La", "space_group": "Fm-3m", "property": "relaxed structure and formation energy", "method": {"name": "r²SCAN", "program": "dft", "known_error": "On alloys and other crystals with few anions or none in our tests, it missed measured formation enthalpies by 0.05 eV per atom and volumes by 1.5% on average. Its competing phases and elements may have used any of our builds. Put on one zero, their energies agreed within 0.13 meV per atom in nine of ten, but about one magnetic run in fifty ended in another state."}, "notes": ["A learned potential took the relaxation's first steps, and DFT finished it. No distortion of lower symmetry was looked for, except any that an order of spins or orbitals brings, so the crystal may be unstable against one.", "The hull is built from a list of measured and predicted phases of these elements, in the same method. Most of those were relaxed by a learned potential and then loosely by DFT, which in a few left the potential's cell as it was.", "The states at the Fermi level are averaged over about 0.1 eV.", "A label such as Sr1 counts that element's sites, in the structure's order.", "Our list of phases has no other structure of this formula, so none was compared.", "r²SCAN can give a metal moments that are too large, or that the real one lacks, and can choose the wrong order."], "values": {"formation_energy_eV_per_atom": 0.063, "energy_above_hull_meV_per_atom": 63, "cohesive_energy_eV_per_atom": 2.0, "band_gap_eV": 0.0, "states_at_fermi_level_per_eV_per_atom": 0.83, "unenhanced_sommerfeld_coefficient_mJ_per_K2_per_mol_of_atoms": 1.96, "density_g_per_cm3": 2.86, "volume_Å3_per_atom": 54.61, "magnetic_order": "ferromagnetic", "kind_of_order_is_decided_in_this_method": true, "net_moment_μB_per_formula_unit": 2.28, "dimensions_of_bonding": 3, "is_polar": false, "nearest_neighbours_Å": {"Sr–La": 4.26, "Sr–Sr": 4.26}, "neighbours": {"Sr1": "12 Sr at 4.26 Å [cuboctahedron]", "Sr2": "10 Sr at 4.26 Å and 2 La at 4.26 Å [cuboctahedron]", "La": "12 Sr at 4.26 Å [cuboctahedron]"}, "lowest_mixture_of_other_formulas": [{"formula": "Sr", "share_of_atoms": 0.875}, {"formula": "La", "share_of_atoms": 0.125}], "energy_above_that_mixture_meV_per_atom": 63}, "structure": {"cell": {"a": 12.045}, "sites": [["Sr", "4a", 0, 0, 0], ["Sr", "24d", 0, 0.25, 0.25], ["La", "4b", 0.5, 0.5, 0.5]], "relaxed_in": "r²SCAN", "before_relaxation": {"source": "a calculated one from the Alexandria database", "space_group": "Fm-3m", "cell": {"a": 11.836}, "sites": [["Sr", "4a", 0, 0, 0], ["Sr", "24d", 0, 0.25, 0.25], ["La", "4b", 0.5, 0.5, 0.5]]}}, "notes_on_the_results": {"notes": ["The formation energy is relative to fcc Sr (ferromagnetic in r²SCAN, unlike the real metal; the moments lower that metal by about 8 meV per Sr atom) and double hcp La."]}, "run_times": {"relaxation_and_ground_state": ["The learned potential PET-MAD, first guess at the structure, which DFT may not use (8 atoms): 9 s on 4 vCPUs (AMD EPYC).", "r²SCAN single point, 5 runs: from 8 s (8 atoms, 4×4×4 k-mesh, light settings) to 97 s (16 atoms, 32 k-points, spin-polarised, light settings) on 4 vCPUs (AMD EPYC), summing to 3.3 min.", "r²SCAN relaxation, 4 runs (spin-polarised): from 9 s (8 atoms, 5×5×5 k-mesh, 4 steps) to 45 s (16 atoms, 49 k-points, 5 steps) on 16 vCPUs (AMD EPYC), summing to 1.7 min.", "r²SCAN relaxation, 2 runs (16 atoms, spin-polarised, 4 steps): 6.5 min (49 k-points) and 12 min (108 k-points) on 16 vCPUs (AMD EPYC).", "r²SCAN single point (16 atoms, 108 k-points, spin-polarised): 5.2 min on 16 vCPUs (AMD EPYC).", "r²SCAN single point with band energies (8 atoms, 6×6×6 k-mesh, bands at 29 k-points, spin-polarised): 16 s on 16 vCPUs (AMD EPYC).", "Together these used 7.0 vCPU-hours."]}}